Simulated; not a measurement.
{"formula": "W6Fe6C", "space_group": "Fd-3m", "property": "surface energy and work function", "of": {"face": "(1 0 0)", "termination": "half a plane of Fe, with 2 Fe at 0.48 Å and W at 0.77 Å beneath it as cut"}, "method": {"name": "r²SCAN on a slab", "program": "dft", "known_error": "In our r²SCAN tests on four faces of Fe and Ni, work functions were 0.25 to 1.0 eV too low, and Fe's mean surface energy matched measurement; other magnets' are untested."}, "notes": ["The slab was started in the crystal's magnetic order, and no other was tried at the face.", "The surface stress is rough: in our test on one face of a metal, it went from 0.8 to 1.9 N/m with the mesh and the thickness.", "The moments are sizes, for each element's outermost atoms, however deep those lie. Each is within a sphere whose radius is about 0.4 of its atom's shortest bond, so a change in that bond at the face changes the value by that alone.", "The cut leaves half of one plane on each side, and a face that ends in a whole plane can have very different values.", "The cut breaks 29.7 W–Fe (2.64 to 2.78 Å), 19.8 W–W (2.89 to 3.04 Å), 9.9 Fe–Fe (2.37 Å) and 3.3 W–C (2.15 Å) bonds per nm², for the two new faces together.", "The slab is bare and stoichiometric. A learned potential (PET-OMat) chose its cut and starting positions, from which r²SCAN relaxed it. A reconstruction may have been missed, and no other thickness was tried.", "The values leave out spin–orbit coupling.", "The remaining notes are on the crystal's structure and ground state.", "r²SCAN puts the magnetic metals Cr, Fe and Co too low in energy beside many of their compounds, so one that has been made can seem unstable, most of all where that element is among its competing phases.", "r²SCAN can give a metal moments that are too large, or that the real one lacks, and can choose the wrong order."], "structure": {"origin_choice": 2, "cell": {"a": 11.018}, "sites": [["W", "48f", 0.4301, 0.125, 0.125], ["Fe", "16c", 0, 0, 0], ["Fe", "32e", 0.2065, 0.2065, 0.2065], ["C", "8b", 0.375, 0.375, 0.375]], "relaxed_in": "r²SCAN", "starting_structure": "a measured one from the Crystallography Open Database", "slab": {"atoms": 52, "thickness_A": 11.0, "surface_cell": {"a": 7.79, "b": 7.79, "gamma": 90.0}}}, "values": {"surface_energy_J_per_m2": 2.84, "work_function_eV": 4.23, "tensile_surface_stress_averaged_over_directions_N_per_m": 3.5, "outer_atoms_move_out_from_slab_middle_A": {"Fe": -0.07}, "moment_within_spheres_of_topmost_atoms_μB": {"Fe": 2.92}, "their_moment_within_spheres_in_the_crystal_μB": {"Fe": 2.32}}, "ground_state": {"method": "r²SCAN", "program": "dft", "energy_above_hull_meV_per_atom": 76, "magnetic_order": "ferromagnetic"}, "notes_on_the_results": {"notes": ["Another cut of this face gives 2.84 J/m², as the mean of its two sides."]}, "run_times": {"this_property": ["The learned potential PET-OMat, first guess at the structure, which DFT may not use (26 atoms): 7 s on 4 vCPUs (Intel Xeon).", "The learned potential PET-OMat, screening and relaxations of candidate slabs, 3 runs (at most 96 atoms): from 35 s (1 face) to 66 s (3 faces) on 16 vCPUs, summing to 2.6 min.", "r²SCAN relaxation in a fixed cell, 6 runs (spin-polarised, cell with vacuum): from 1.7 min (52 atoms, 25 k-points, 7 steps) to 6.5 min (78 atoms, 20 k-points, 7 steps) on 16 vCPUs, summing to 23 min.", "r²SCAN single point, 9 runs (spin-polarised): from 81 s (26 atoms, 539 k-points) to 5.5 min (26 atoms, 595 k-points) on 16 vCPUs, summing to 26 min.", "Together these used 14 vCPU-hours.", "These runs were for 6 cuts of its faces together."]}}